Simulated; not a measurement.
{"formula": "BiGaS3", "space_group": "Ama2", "property": "Seebeck coefficient against doping and temperature", "of": {"carriers": "holes"}, "method": {"name": "Boltzmann equation at a constant relaxation time, on HSE06's bands with spin–orbit coupling, as our own script fitted them to its levels and r²SCAN's", "program": "The DFT code and BoltzTraP2 26.3.1", "known_error": "In our only tests with gaps over 1 eV in r²SCAN, on three oxides and TiCoSb, whose gaps reach 2.2 eV, it fell short of all 14 measured coefficients, typically by a third. Our checks add no k-points between the lines that a note describes, so a value can occasionally be off by several times what they show, above all where many bands cross near an edge, as in a supercell."}, "notes": ["Each mass is that of one parabolic band with as many holes and the same conductivity or Seebeck coefficient.", "The values without an axis are for grains of all orientations side by side.", "While one sign of carrier conducts, the coefficient depends on how the relaxation time changes with energy, and not on its length. The second set of values has scattering in proportion to the density of states, which in doped crystals missed measurements by more, nearly always falling short, and sometimes had the wrong sign.", "The highest power factor is sought among the dopings of 10¹⁷ to 10²¹ per cm³ that give the coefficient the carriers' own sign, and leave the Fermi level within 0.5 eV of the gap.", "Doping only moves the Fermi level in the static crystal's bands, which is crude at 10²¹ per cm³. Phonon drag and polarons are left out, and whether the crystal can be so doped or so heated isn't calculated.", "The remaining notes are on the crystal's structure and ground state.", "Without spin–orbit coupling, the gap in r²SCAN+rVV10 of a compound of Pb, Bi or Po can be far wider than the real one, as it is in PbTe and Bi₂Te₃.", "With spin–orbit coupling a gap in r²SCAN+rVV10 is usually too narrow, so it needn't be nearer the real one than the gap without."], "caution": "The crystal's structure or ground state is in some doubt; see the notes after the results.", "structure": {"cell": {"a": 3.872, "b": 21.377, "c": 6.173}, "sites": [["Bi", "4b", 0.25, 0.1625, 0], ["Ga", "4b", 0.25, 0.3874, 0.0495], ["S", "4b", 0.25, 0.0693, 0.7074], ["S", "4b", 0.25, 0.2904, 0.2044], ["S", "4b", 0.25, 0.4103, 0.6973]], "relaxed_in": "r²SCAN+rVV10", "starting_structure": "a calculated one from the Alexandria database"}, "values": {"net_doping_per_cm3": [1e+18, 1e+19, 1e+20, 1e+21], "seebeck_coefficient_microvolt_per_K": {"300 K": [614, 417, 230, 80], "600 K": [708, 509, 313, 129], "900 K": [752, 553, 356, 164]}, "seebeck_coefficient_with_scattering_by_density_of_states_microvolt_per_K": {"300 K": [522, 326, 151, 51], "600 K": [644, 447, 255, 102], "900 K": [708, 510, 315, 139]}, "seebeck_coefficient_by_axis_microvolt_per_K": {"a": {"300 K": [617, 420, 232, 78], "600 K": [709, 511, 314, 131], "900 K": [755, 556, 359, 168]}, "b": {"300 K": [601, 404, 218, 74], "600 K": [694, 496, 300, 116], "900 K": [740, 541, 344, 155]}, "c": {"300 K": [618, 422, 237, 95], "600 K": [716, 518, 321, 133], "900 K": [750, 551, 353, 154]}}, "conductivity_over_relaxation_time_1e18_per_ohm_m_s": {"300 K": [0.022, 0.22, 2.1, 17], "600 K": [0.018, 0.18, 1.7, 15], "900 K": [0.015, 0.15, 1.5, 13]}, "conductivity_over_relaxation_time_by_axis_1e18_per_ohm_m_s": {"a": {"300 K": [0.045, 0.45, 4.3, 35], "600 K": [0.036, 0.36, 3.6, 31], "900 K": [0.031, 0.31, 3.1, 28]}, "b": {"300 K": [0.011, 0.11, 1.0, 7.6], "600 K": [0.0081, 0.081, 0.79, 6.3], "900 K": [0.0065, 0.065, 0.64, 5.5]}, "c": {"300 K": [0.0096, 0.096, 0.92, 8.2], "600 K": [0.0082, 0.082, 0.81, 7.4], "900 K": [0.0071, 0.071, 0.71, 6.4]}}, "undoped_seebeck_coefficient_microvolt_per_K": {"900 K": -364}, "undoped_seebeck_coefficient_with_scattering_by_density_of_states_microvolt_per_K": {"900 K": -996}, "undoped_seebeck_coefficient_by_axis_microvolt_per_K": {"a": {"900 K": -52}, "b": {"900 K": -837}, "c": {"900 K": -361}}, "undoped_conductivity_over_relaxation_time_1e18_per_ohm_m_s": {"900 K": 3.7e-05}, "undoped_conductivity_over_relaxation_time_by_axis_1e18_per_ohm_m_s": {"a": {"900 K": 5.6e-05}, "b": {"900 K": 3.7e-05}, "c": {"900 K": 1.8e-05}}, "undoped_carriers_of_each_sign_per_cm3": {"900 K": 810000000000000.0}, "fermi_level_below_the_valence_band_top_eV": {"300 K": [-0.11, -0.05, 0.02, 0.12], "600 K": [-0.29, -0.17, -0.05, 0.1], "900 K": [-0.5, -0.32, -0.14, 0.07]}, "conductivity_mass_in_electron_masses": {"300 K": [1.3, 1.3, 1.3, 1.7], "600 K": [1.6, 1.6, 1.6, 1.9], "900 K": [1.9, 1.9, 1.9, 2.1]}, "seebeck_mass_in_electron_masses": {"300 K": [2.5, 2.6, 2.7, 2.8], "600 K": [2.6, 2.6, 2.6, 2.5], "900 K": [2.5, 2.5, 2.5, 2.3]}, "highest_power_factor_over_relaxation_time_1e10_W_per_m_K2_s": {"300 K": 14, "600 K": 27, "900 K": 36}, "doping_at_that_power_factor_per_cm3": {"300 K": 4e+20, "600 K": 6e+20, "900 K": 9e+20}, "seebeck_coefficient_at_that_power_factor_microvolt_per_K": {"300 K": 140, "600 K": 170, "900 K": 176}, "gap_of_these_bands_eV": 1.95}, "ground_state": {"method": "r²SCAN+rVV10", "program": "dft", "energy_above_hull_meV_per_atom": 43, "magnetic_order": "none"}, "notes_on_the_results": {"notes": ["The bands are r²SCAN's, corrected by a fit to HSE06's own levels at 44 k-points. Near the edges the fit misses a point that is left out of it by about 7 meV, on average.", "The bands have a gap of 1.95 eV, against a gap of 1.59 eV in r²SCAN with spin–orbit coupling.", "Within 0.3 eV of their top, the valence bands have maxima at a point near k = (0.17, 0, 0) (2 valleys, in one spin–orbit branch), at a point near k = (0.17, 0, 0) (2 valleys, in one spin–orbit branch, 0.02 eV lower), at the zone-boundary point k = (0, 1, 0) (one valley, 0.13 eV lower) and at a point near k = (0.14, 1, 0.07) (2 valleys, in one spin–orbit branch, 0.27 eV lower). Here k is in the reciprocal axes of the conventional cell. Valleys with a barrier of under 15 meV between them count as one. Where the coupling parts the spins, a valley that is named for a point may lie beside it. Where two bands cross, the interpolation can make the crossing look like a valley.", "The sums count the calculated bands' states within 1.2 eV of the band edges, with BoltzTraP2's limit on the Fermi function's argument (fd._FD_XMAX) set to 60. For the second set, our script finds the mean squared velocity at each energy in bins of 0.005 meV, on up to eight randomly shifted k-meshes.", "BoltzTraP2 interpolated the bands from 896 k-points that symmetry leaves distinct, and misses further points near the edges by about 1 meV. The crystal's lattice planes lie up to 10.7 Å apart, so each k-point near a band edge was put on a line of 16 across the zone, at right angles to those planes. As a check, the sums were repeated with lines of half as many, and with a Fourier series that is smoother from one line to the next, each time with other random shifts. That changes the given tables of Seebeck coefficients and conductivities by 1% or less, with a coefficient's size taken as at least 86 μV/K and at most 500.", "The undoped values hang on the gap, and the coefficient above all on the assumption that electrons and holes have the same relaxation time. At 900 K they hold only for a perfect crystal, since a real one's defects can outnumber so few carriers. At 300 and 600 K so few carriers cross the gap that they aren't given.", "The remaining notes are on the crystal's structure and ground state.", "Learned potentials relaxed some other structures of this formula and put them higher, and DFT didn't calculate them, so one may still be lower."]}, "run_times": {"this_property": ["r²SCAN single point, 2 runs (10 atoms): 5 s (40 k-points) and 26 s (144 k-points) on 4 vCPUs.", "r²SCAN single point with band energies, 2 runs (10 atoms, 40 k-points): 6 s (bands at 11 k-points) and 10 s (bands at 62 k-points) on 4 vCPUs (AMD EPYC 9R45).", "r²SCAN+SOC single point with band energies, 5 runs (10 atoms, 40 k-points): from 9 s (bands at 8 k-points) to 47 s (bands at 140 k-points) on 16 vCPUs (AMD EPYC), summing to 1.9 min.", "r²SCAN+SOC single point with band energies (10 atoms, 40 k-points, bands at 4 k-points): 18 s on 4 vCPUs (AMD EPYC).", "Gaussian-process model of a hybrid's correction to the bands, 3 runs: 1 to 2 s each on 4 vCPUs (AMD EPYC), summing to 5 s.", "HSE06+SOC single point with band energies, 2 runs (10 atoms, 18 k-points, light settings): 2.6 min (bands at 16 k-points) and 3.0 min (bands at 20 k-points) on 16 vCPUs (AMD EPYC).", "r²SCAN+SOC single point with band energies, 5 runs (10 atoms, 40 k-points, bands at 136 k-points): 1.9 to 3.1 min each on 16 vCPUs (Intel Xeon), summing to 12 min.", "BoltzTraP2, band interpolation and Boltzmann transport, 3 runs (10 atoms, 20 bands): from 16 s (478 irreducible k-points) to 21 s (896 irreducible k-points) on 4 vCPUs (AMD EPYC), summing to 54 s.", "BoltzTraP2, band interpolation and search for valleys (10 atoms, 20 bands, 222 irreducible k-points): 2 s on 4 vCPUs (AMD EPYC).", "Together these used 5.2 vCPU-hours."]}}